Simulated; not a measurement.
{"formula": "K2HgSnSe4", "space_group": "I-42m", "property": "refractive index and optical absorption", "method": {"name": "r²SCAN+rVV10 by independent particles, moved to HSE06's gap, without excitons, local fields, phonons or spin–orbit coupling", "program": "dft", "known_error": "In our tests on 54 crystals with direct gaps over 1.2 eV, it missed the refractive index measured below the gap by 3% on average, while Abbe numbers were about a quarter too high, and absorption near the edge was often only half the measured."}, "notes": ["If p, d or f levels of Hg form a band edge, spin–orbit coupling mixes them, which can shrink the spread between polarisations.", "The onsets share the error of HSE06's gap. In our tests on 150 semiconductors to which it gave 1 to 4 eV, HSE06 missed the measured gap by 0.3 eV on average, and was up to about 1 eV too narrow in ionic ones.", "The remaining notes are on the crystal's structure and ground state.", "The gap in r²SCAN+rVV10 is typically 20 to 30% too narrow, by our tests."], "caution": "Some of these results are doubtful; see the notes after them.", "values": {"refractive_index_at_long_wavelengths": 2.49, "electronic_permittivity": 6.22, "refractive_index_at_589_nm": 2.76, "refractive_index_at_589_nm_by_polarisation": {"across c": 2.64, "along c": 2.99}, "birefringence_at_long_wavelengths": 0.29, "birefringence_at_589_nm": 0.349, "abbe_number": null, "onset_of_direct_absorption_at_1_per_μm_eV": 2.51, "onset_above_band_gap_eV": 0.07, "onset_of_direct_absorption_at_10_per_μm_eV": 2.86, "direct_absorption_at_589_nm_per_μm": 0, "efficiency_of_an_ideal_solar_cell_0.5_μm_thick_by_direct_absorption_percent": 11.8}, "structure": {"cell": {"a": 8.007, "c": 6.994}, "sites": [["K", "4c", 0, 0.5, 0], ["Hg", "2a", 0, 0, 0], ["Sn", "2b", 0, 0, 0.5], ["Se", "8i", 0.1743, 0.1743, 0.2685]], "relaxed_in": "r²SCAN+rVV10", "starting_structure": "a measured one from the Crystallography Open Database"}, "ground_state": {"method": "r²SCAN+rVV10", "program": "dft", "energy_above_hull_meV_per_atom": 0, "magnetic_order": "none"}, "notes_on_the_results": {"notes": ["Every transition is moved up by 0.48 eV, which makes the least direct gap 2.48 eV, as in HSE06. The band gap in HSE06 is 2.44 eV, and without phonons nothing is absorbed between the two.", "The transition across r²SCAN+rVV10's least direct gap, at Γ, is allowed: its Kane energy 2|p|²/m is 3.65 eV, as a mean over polarisations (5.5 across c and 0.00 along c). That is summed over the 2 transitions within about 0.03 eV of the lowest.", "Some polarisation reaches 1 per μm at 2.49 eV, and at 2.78 eV all of them do, a spread of 0.29 eV. By axis, it is first reached at 2.49 eV across c and 2.78 eV along c.", "Up to 9 eV, the mean ε₂, smoothed, has peaks of 9.6 at 3.8 eV, 7.8 at 5.1 eV and 7.2 at 6.6 eV.", "The mean index rises by 0.3625 from 656 to 486 nm, for an Abbe number of 4.9, which doesn't count, since the crystal absorbs at or near those wavelengths.", "Sunlight (AM1.5G) offers 6.9 mA/cm² above the band gap of 2.44 eV, of which a film 500 nm thick on a mirror, with no reflection at its front, absorbs 6.0. With only the radiative loss of a perfect absorber with that gap, a film's efficiency would be 11.8%.", "Spin–orbit coupling, which is left out, narrows the least direct gap by 0.14 eV, and may move the onsets by as much."]}, "run_times": {"this_property": ["HSE06 single point with band energies (8 atoms, 45 k-points, bands at 9 k-points): 41 s on 16 vCPUs (AMD EPYC).", "r²SCAN+rVV10 single point with independent-particle optics, 2 runs (8 atoms, 72 k-points): 22 s (1 k-point for the optics, 16 empty bands) and 2.5 min (41 empty bands) on 4 vCPUs (AMD EPYC).", "Together these used 22 vCPU-minutes."]}}